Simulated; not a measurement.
{"material": "perovskite SrZrO₃ with 2 Nd for Sr and 1 Sr vacancy in 8 formula units, in the lowest arrangement found, stress-free", "wanted": "its permittivity, soft modes and gap, as a capacitor's dielectric", "series": ["perovskite SrMO₃ with 2 Nd for Sr and 1 Sr vacancy in 8 formula units, in the lowest arrangement found, stress-free: M changes", "perovskite SrZrO₃ with 2 M for Sr and 1 Sr vacancy in 8 formula units, in the lowest arrangement found, stress-free: M changes", "perovskite AZrO₃ with 2 Nd for A and 1 A vacancy in 8 formula units, in the lowest arrangement found, stress-free: A changes"], "method": "Plane-wave PAW DFT in VASP 6.6.1 (a patched build, r10), at 0 K and without spin, in a neutral periodic cell, Sr₅Nd₂Zr₈O₂₄. It has a cutoff of 600 eV, mostly the GW potentials, a correction for Pulay stress, and 8 k-points, moved a quarter of a step off Γ. The 4f shell of Nd is held in the core. The learned potential PET-MAD relaxed all 6 distinct arrangements of the added and missing atoms. It then searched for distortions from 190 shaken starts, and PBEsol relaxed its lowest 7 minima and went on from the lowest. The arrangements had two searches, of which the second and longer favoured symmetric ones, and replaced the first only if PBEsol put it 3 meV per formula unit lower. As the cell repeats, its added Nd atoms form endless rows of sites under 4 Å apart. Each functional relaxed the atoms and the lattice itself, and went on downhill wherever a vibration at Γ was unstable, alone or with a strain, whose stiffness was taken from the learned potential. So only distortions with this cell's period were tried. Force constants are by central differences: along all 114 directions in PBEsol, and along the soft and polar ones (20 in r²SCAN+rVV10 and 18 in the LDA) in the others, with PBEsol's between the rest. Optical permittivities and Born charges are by perturbation theory, which VASP doesn't have for meta-GGAs. So each permittivity that is labelled r²SCAN+rVV10 has that functional's structure and forces, but PBEsol's optical part and Born charges on that structure. For fields of 1 MV/cm, the atoms are relaxed at fixed strain under the field's forces on their zero-field Born charges, with the symmetry that the field leaves. Gaps are on a finer mesh through Γ. A hybrid's is for the r²SCAN+rVV10 structure, as PBEsol's gap there plus the hybrid's change from it on a coarse mesh. The dielectric-dependent hybrid is PBE0 with its share of exact exchange set to 1 over PBEsol's mean optical permittivity there.", "definitions": "Permittivities are relative and at fixed strain, for one domain with classical ions at 0 K, and have no part from moving walls, hopping defects or carriers. a, b and c are the conventional axes of the ideal perovskite structure, as this cell deforms them. Where it shears them, values along a, b and c are along the three perpendicular directions that lie nearest to them. A mean is a third of the trace. A numerical range is for every force constant being 0.1 eV/Å² stiffer or softer, and a permittivity is given as over a value where a direction that carries a dipole is too flat to resolve. The permittivity between two fields is the change in electric displacement over the change in field, each applied to the relaxed cell. An axis's soft mode is the lowest transverse vibration that gives at least a tenth of the ions' permittivity along it, or else the one that gives most. Where several give about a tenth, a slight change in the forces can change which that is. A negative frequency is an imaginary one. A polar distortion is one that allows a polarisation which the ions on their ideal sites wouldn't, and may be only a dopant's off-centring. Shifts are from the nearest ideal sites, less the anions' mean shift. Their polarisation has no part from the electrons, and includes that of the atoms that move around a dopant or vacancy, which isn't ferroelectricity. Space groups hold within 0.012 Å, and coordinations are Hoppe's effective ones. A cell's framework is the bonds of the cations on Zr's sites, up to 1.3 times each one's mean length. The cell counts as its phase while it keeps most of the ideal framework's bonds, gains few others, and keeps roughly its shape, so it may be tilted, distorted, or rebuilt around a dopant.", "known_errors": ["Against measurements, where the first method is judged by marks that were set beforehand. In these checks alone, a cell with any polar distortion counts as having a 1/ε of 0, since none of the measured crystals is ferroelectric.", "1/ε of zirconates, hafnates, scandates and like perovskites at room temperature, in r²SCAN+rVV10, PBEsol and the LDA: 22 values are off by a mean 10%, 13% and 11%, or with signs −2.5%, −8% and −2.3% (mark 20%). That passes.", "1/ε between undoped oxides or their axes, in r²SCAN+rVV10, PBEsol and the LDA: 20 changes are off by 23%, 24% and 26% of their mean size (mark 50%); the sign is right in 20, 20 and 20 of 20 (mark 80%). That passes. Scored again afterwards, with each polar cell's own permittivity: 20 changes are off by 24%, 26% and 26% of their mean size; the sign is right in 20, 19 and 20 of 20.", "1/ε with doping or alloying, in rutile, perovskites and MgO, where Al in rutile has only a sign, in r²SCAN+rVV10, PBEsol and the LDA: 7 changes are off by 132%, 122% and 136% of their mean size (mark 50%); the sign is right in 8, 5 and 7 of 10 (mark 80%). That misses. Scored again afterwards, with each polar cell's own permittivity: 7 changes are off by 62%, 72% and 63% of their mean size; the sign is right in 8, 6 and 7 of 10.", "The permittivity in a field has no check against measurements for such oxides.", "Undoped oxides' soft modes at room temperature, in r²SCAN+rVV10, PBEsol and the LDA: 11 values are off by a mean 17%, 27% and 15%, or with signs −14%, −27% and −9% (mark 15%). That misses.", "Undoped oxides' lattice constants at room temperature, in r²SCAN+rVV10, PBEsol and the LDA: 12 values are off by a mean 0.2%, 0.3% and 1.2%, or with signs −0.2%, −0.3% and −1.2% (mark 0.5%). That passes.", "Undoped oxides' optical permittivity, which for the first method is PBEsol's on its structure, in r²SCAN+rVV10, PBEsol and the LDA: 7 values are off by a mean 15%, 16% and 15%, or with signs 15%, 16% and 15% (mark 10%). That misses.", "Undoped oxides' gaps, mostly optical ones, in HSE06, the dielectric-dependent hybrid, r²SCAN+rVV10, PBEsol and the LDA: 18 values are off by a mean 8%, 6%, 29%, 42% and 40%, or with signs −2.6%, 3.0%, −29%, −42% and −40% (mark 10%); 11 changes are off by 38%, 20%, 38%, 48% and 43% of their mean size (mark 50%); the sign is right in 10, 11, 10, 9 and 10 of 11 (mark 80%). That passes.", "A ferroelectric cell's permittivity is that of one frozen domain. So a dopant or strain that makes it more polar can lower it here, and yet raise it at room temperature, by bringing the Curie point nearer. No such permittivity has a check against measurements.", "A finer k-mesh moved a soft mode's force constant by up to 0.1 eV/Å² in rutile, anatase and SrTiO₃, which is about 3% of a permittivity of 100, and 30% of one of 1,000. Equivalent axes can differ by as much. Four cases were repeated whole on finer meshes, which moved their gaps by under 1%.", "In the first 63 repeats in Quantum ESPRESSO, with other potentials, PBEsol's 1/ε differed by a median 3%. Soft crystals differed more: KTaO₃'s permittivity was about 330 here and 2,500 there, and BaO's 109 and 75.", "A doped cell is one arrangement, and not an average over them. So the arrangement, and the cell's shape, can decide the sign of a change, and of a trend with the share.", "The learned potential slightly favours polar forms. Of the first 135 cells that were searched again from another seed, two ended lower, by 1 and 4 meV per formula unit. "], "doubts": ["Some of these results are doubtful; see the notes after them."], "static_permittivity_along_a_b_c": {"r²SCAN+rVV10": [27.2, 31.5, 28.6], "PBEsol": [28.5, 33.5, 30.7]}, "mean_static_permittivity": {"r²SCAN+rVV10": 29.1, "PBEsol": 30.9}, "optical_permittivity_along_a_b_c": {"PBEsol on the r²SCAN+rVV10 structure": [4.77, 4.66, 4.68], "PBEsol": [4.76, 4.65, 4.68]}, "along b (the most polarisable axis in PBEsol)": {"static_permittivity's_numerical_range": {"r²SCAN+rVV10": [30.5, 32.8], "PBEsol": [32.3, 34.9]}, "permittivity_between_fields_of_±1_MV_per_cm": {"r²SCAN+rVV10": 31.6, "PBEsol": 33.6}, "polarisation_gained_in_each_field_uC_per_cm2": {"r²SCAN+rVV10": [2.69, 2.72], "PBEsol": [2.86, 2.91]}, "energy_stored_in_each_field_J_per_cm3": {"r²SCAN+rVV10": [1.36, 1.36], "PBEsol": [1.43, 1.46]}}, "its_share_of_the_ions'_permittivity": {"r²SCAN+rVV10": [0.11, 0.14, 0.1], "PBEsol": [0.14, 0.17, 0.1]}, "the_cell's_lowest_and_highest_optical_vibration_per_cm": {"PBEsol": [62, 781]}, "gap_eV": {"r²SCAN+rVV10": 4.34, "PBEsol": 3.79, "HSE06": 5.42, "dielectric-dependent hybrid": 5.82}, "dielectric-dependent_hybrid's_share_of_exact_exchange": 0.213, "space_group": {"r²SCAN+rVV10": "Pm, with a polar distortion", "PBEsol": "Pm, with a polar distortion", "LDA": "Pm, with a polar distortion"}, "a_b_c_A": {"r²SCAN+rVV10": [4.096, 4.062, 4.082], "PBEsol": [4.085, 4.052, 4.072]}, "angles_deg": {"r²SCAN+rVV10": [90.0, 90.0, 89.3], "PBEsol": [90.0, 90.0, 89.1]}, "volume_per_formula_unit_A3": {"r²SCAN+rVV10": 67.93, "PBEsol": 67.4}, "mean_polar_shift_of_Zr_along_a_b_c_A": {"r²SCAN+rVV10": [0.033, 0.028, 0.0], "PBEsol": [0.034, 0.032, 0.0]}, "polarisation_of_the_ions'_shifts_by_formal_charges_uC_per_cm2": {"r²SCAN+rVV10": 9.9, "PBEsol": 10.7}, "mean_angle_at_the_anions_that_join_octahedra_deg": {"r²SCAN+rVV10": 153.7, "PBEsol": 153.3}, "what_explains_them_in_r²SCAN+rVV10": {"by_element": {"Nd": {"mean_bond_A": 2.521, "shortest_bond_A": 2.388, "coordination": 7.9, "largest_shift_A": 0.32, "mean_PBEsol_born_charge_along_a_b_c_e": [3.8, 4.07, 3.67]}, "Sr": {"mean_bond_A": 2.644, "shortest_bond_A": 2.45, "coordination": 7.5, "largest_shift_A": 0.26, "mean_PBEsol_born_charge_along_a_b_c_e": [2.57, 2.44, 2.47]}, "Zr": {"mean_bond_A": 2.095, "shortest_bond_A": 2.026, "coordination": 5.9, "largest_shift_A": 0.09, "mean_PBEsol_born_charge_along_a_b_c_e": [5.93, 5.7, 5.85]}, "O": {"largest_shift_A": 0.59, "mean_PBEsol_born_charge_along_a_b_c_e": [-2.83, -2.75, -2.77]}}, "framework's_bonds": {"ideal": 48, "lost": 0, "new": 0}, "valence_edge": {"over_the_mean_potential_at_the_oxygen_cores_eV": 121.6, "elements'_shares": {"O": 0.96}}, "conduction_edge": {"over_the_mean_potential_at_the_oxygen_cores_eV": 125.95, "elements'_shares": {"Zr": 0.82, "O": 0.08, "Sr": 0.08}}}, "changes": {"from": "perovskite SrZrO₃, stress-free", "1000 over the mean static permittivity": {"r²SCAN+rVV10": 5.3, "PBEsol": 5.6, "methods_agree_on_the_sign": "yes"}, "the permittivity between fields of ±1 MV/cm along the most polarisable axis": {"r²SCAN+rVV10": -4.3, "PBEsol": -5.8, "methods_agree_on_the_sign": "yes"}, "the gap, in eV": {"r²SCAN+rVV10": 0.04, "PBEsol": 0.03, "HSE06": 0.07, "dielectric-dependent hybrid": 0.05, "methods_agree_on_the_sign": "too close to tell"}}, "r²SCAN+rVV10_structure": {"cell_A": [[8.192, 0.052, 0.0], [0.052, 8.125, 0.0], [0.0, 0.0, 8.165]], "fractional_positions": {"Nd": "0.0191 0.0308 0.0000; 0.0275 0.5225 0.0000", "Sr": "0.9868 0.9776 0.5000; 0.9825 0.5014 0.5000; 0.5235 0.0169 0.0000; 0.5135 0.5107 0.0000; 0.4901 0.4816 0.5000", "Zr": "0.2542 0.2480 0.2539; 0.2542 0.2480 0.7461; 0.2543 0.7565 0.2529; 0.2543 0.7565 0.7471; 0.7509 0.2503 0.2530; 0.7509 0.2503 0.7470; 0.7473 0.7505 0.2511; 0.7473 0.7505 0.7489", "O": "0.2722 0.1923 0.0000; 0.0004 0.2900 0.1909; 0.1850 0.0017 0.2700; 0.2188 0.3010 0.5000; 0.0004 0.2900 0.8091; 0.1850 0.0017 0.7300; 0.1901 0.7853 0.0000; 0.9997 0.7022 0.2692; 0.2719 0.5007 0.1951; 0.2705 0.7058 0.5000; 0.9997 0.7022 0.7308; 0.2719 0.5007 0.8049; 0.7137 0.2762 0.0000; 0.5003 0.2283 0.2716; 0.7968 0.9984 0.1997; 0.8148 0.2265 0.5000; 0.5003 0.2283 0.7284; 0.7968 0.9984 0.8003; 0.7846 0.6882 0.0000; 0.4983 0.7747 0.1972; 0.7132 0.4989 0.2931; 0.7479 0.7830 0.5000; 0.4983 0.7747 0.8028; 0.7132 0.4989 0.7069"}}, "notes_on_the_results": {"doubts": ["In PBEsol the cell is polar, so its permittivity may be a frozen ferroelectric's, and far from that at room temperature."]}, "run_times": ["a search with the learned potential PET-MAD (39 atoms): 257 s on 16 vCPUs (AMD EPYC).", "a search with the learned potential PET-MAD (39 atoms): 409 s on 32 vCPUs (AMD EPYC).", "PBEsol relaxation in VASP, 8 runs (39 atoms): 288 to 888 s each on 32 vCPUs (AMD EPYC).", "PBEsol forces on displaced atoms in VASP, 8 runs (39 atoms): 1,280 to 2,085 s each on 32 vCPUs (AMD EPYC, Intel Xeon).", "r²SCAN+rVV10 relaxation in VASP (39 atoms): 1,014 s on 32 vCPUs (AMD EPYC).", "PBEsol permittivity and Born charges by perturbation theory in VASP, 2 runs (39 atoms): 1,542 to 2,152 s each on 32 vCPUs (AMD EPYC).", "r²SCAN+rVV10 forces on displaced atoms in VASP, 7 runs (39 atoms): 853 to 1,588 s each on 32 vCPUs (AMD EPYC, Intel Xeon).", "r²SCAN+rVV10 relaxation under constant forces in VASP, 4 runs (39 atoms): 806 to 1,385 s each on 32 vCPUs (AMD EPYC).", "r²SCAN+rVV10 levels on a fine mesh in VASP (39 atoms): 582 s on 32 vCPUs (AMD EPYC).", "PBEsol relaxation under constant forces in VASP, 2 runs (39 atoms): 357 to 394 s each on 32 vCPUs (AMD EPYC).", "PBEsol levels on a fine mesh in VASP, 2 runs (39 atoms): 531 to 644 s each on 32 vCPUs (AMD EPYC).", "LDA relaxation in VASP (39 atoms): 901 s on 32 vCPUs (Intel Xeon).", "LDA forces on displaced atoms in VASP, 3 runs (39 atoms): 278 to 798 s each on 32 vCPUs (AMD EPYC, Intel Xeon).", "LDA permittivity and Born charges by perturbation theory in VASP (39 atoms): 2,057 s on 32 vCPUs (Intel Xeon).", "LDA relaxation under constant forces in VASP, 2 runs (39 atoms): 236 to 325 s each on 32 vCPUs (AMD EPYC, Intel Xeon).", "LDA levels on a fine mesh in VASP (39 atoms): 751 s on 32 vCPUs (AMD EPYC).", "HSE06 single point in VASP (39 atoms): 1,069 s on 32 vCPUs (Intel Xeon).", "dielectric-dependent hybrid single point in VASP (39 atoms): 1,160 s on 32 vCPUs (AMD EPYC)."]}